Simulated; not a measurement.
{"formula": "Ca2ZnRuO6", "space_group": "C2/m", "property": "band gap", "method": {"name": "HSE06, without phonons or spin–orbit coupling", "program": "dft", "known_error": "In our one test on a magnet of a 4d or 5d metal HSE06's gap was about 2 eV wider than the measured one, and in 44 magnetic insulators of 3d metals it missed by 0.7 eV on average."}, "notes": ["The least direct gap is taken within one spin.", "HSE06's band edges were sought on its k-mesh, at points where the ground state's bands lie at or near their edges, and where its own levels pointed to a narrower gap. So a place that symmetry doesn't fix is usually taken from those bands, and is only rough.", "Coordinates of k are in the reciprocal axes of the conventional cell.", "The remaining notes are on the crystal's structure and ground state.", "Without a U, r²SCAN can turn an insulating oxide or halide with moments into a metal.", "r²SCAN can give a metal moments that are too large, or that the real one lacks, and can choose the wrong order."], "caution": "Some of these results are doubtful; see the notes after them.", "structure": {"cell": {"a": 9.393, "b": 5.443, "c": 5.49, "beta": 125.05}, "sites": [["Ca", "4i", 0.2494, 0, 0.7319], ["Zn", "2a", 0, 0, 0], ["Ru", "2d", 0, 0.5, 0.5], ["O", "4i", 0.263, 0, 0.1643], ["O", "8j", 0.0555, 0.2551, 0.3159]], "relaxed_in": "r²SCAN", "starting_structure": "a calculated one from the Alexandria database"}, "values": {"band_gap_eV": 0.68, "gap_type": "indirect", "valence_top_at": "near k = (0.98, 0.27, −0.5)", "conduction_bottom_at": "zone-boundary point k = (1, 0, −0.5)", "least_direct_gap_eV": 0.75, "least_direct_gap_at": "near k = (1, 0.25, −0.5)"}, "ground_state": {"method": "r²SCAN", "program": "dft", "energy_above_hull_meV_per_atom": 45, "band_gap_eV": 0.0, "magnetic_order": "ferromagnetic"}, "notes_on_the_results": {"notes": ["Both edges belong to the majority spin.", "HSE06 can hold up moments and open a false gap in a compound of a 4d or 5d metal that is really a metal, as many ruthenates and molybdates are.", "The structure was relaxed as a metal's, since r²SCAN leaves it no gap.", "The remaining notes are on the crystal's structure and ground state.", "The ground state leaves out spin–orbit coupling, which is strong on Ru, and can change or remove the moments, and with them the order and any gap."]}, "run_times": {"this_property": ["HSE06 single point with band energies, 6 runs (10 atoms, 5×5×5 k-mesh, spin-polarised): from 48 s to 70 s (both of those: bands at 8 k-points) on 16 vCPUs (AMD EPYC), summing to 5.7 min.", "PBEsol+U single point, 6 runs (10 atoms, 3×3×3 k-mesh, spin-polarised): 5 to 10 s each on 4 vCPUs (AMD EPYC), summing to 43 s.", "PBEsol+U search for the lowest filling of the orbitals (10 atoms, 3×3×3 k-mesh, spin-polarised, light settings): 29 s on 4 vCPUs (AMD EPYC).", "HSE06 single point with band energies (10 atoms, 5×5×5 k-mesh, bands at 13 k-points, spin-polarised): 7.7 min on 16 vCPUs (AMD EPYC).", "Together these used 3.6 vCPU-hours."]}}